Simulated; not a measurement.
{"formula": "Zn2Sb", "space_group": "C2/m", "property": "optical response and colour of a metal", "method": {"name": "r²SCAN", "program": "dft", "known_error": "In our tests on 21 metals, its reflectance near 633 nm missed the measured one by 4 percentage points in the median, but by 19 to 28 in copper, TiN and AuAl₂, and in an earlier test by 38 in VN."}, "notes": ["The spectrum is that of independent particles, without local fields or spin–orbit coupling. The free electrons' damping isn't calculated, but taken as 0.1 eV. The transitions between bands are smeared by 0.1 eV, and their lifetimes, which would smooth peaks and dips, are left out.", "A reflectance is a flat surface's at normal incidence, and the colour is that of its mirror reflection in daylight. They and ε are means over polarisations. The film is free-standing and has that mean ε, and the sunlight is AM1.5G. The sphere is far smaller than the wavelength, and a value for a range is a mean over photon energy. The dip is the lowest clear local minimum from 390 to 750 nm, and its place is only rough.", "The lowest plasmon is taken as the first energy at which ε₁ rises through zero with an ε₂ under 2, or under 5 if that zero is sharp. The strongest peak of energy loss can lie far higher. Over 8 eV ε₁ often grazes zero, so the plasmon can be many eV wide, and another zero could have counted. Its energy hasn't been tested against measurement."], "structure": {"cell": {"a": 12.971, "b": 3.468, "c": 5.861, "beta": 115.07}, "sites": [["Zn", "4i", 0.0821, 0, 0.2361], ["Zn", "4i", 0.2433, 0, 0.6702], ["Sb", "4i", 0.3968, 0, 0.1684]], "relaxed_in": "r²SCAN", "starting_structure": "a calculated one from the Alexandria database"}, "values": {"unscreened_plasma_energy_of_free_electrons_eV": 6.82, "least_unscreened_plasma_energy_over_polarisations_eV": 4.62, "polarisation_of_plasmon_and_onset": "in the direction in which the crystal conducts best", "lowest_plasmon_eV": 13.51, "interband_onset_eV": null, "reflectance_percent": {"450 nm": 69, "550 nm": 69, "633 nm": 70, "650 nm": 69}, "permittivity_at_633_nm": {"ε1": -8.7, "ε2": 31}, "dip_in_reflectance": {"wavelength_nm": 480, "reflectance_percent": 66}, "interband_ε2": {"0.5 eV": 57, "0.75 eV": 49, "1 eV": 41, "1.25 eV": 41, "1.5 eV": 37, "2 eV": 31, "3 eV": 22, "5 eV": 3.9}, "plasmonic_quality_−ε1/ε2_at_633_nm": 0.28, "colour_CIELAB": {"L*": 87, "a*": 1, "b*": 0, "C*": 2}, "sunlight_absorbed_by_an_opaque_piece_percent": 29, "daylight_through_a_10_nm_film_percent": 14, "width_of_hyperbolic_range_eV": 0.0, "absorption_of_a_small_sphere_in_water_um2_per_um3": {"400 to 700 nm": 7.9, "700 to 1350 nm": 3.0}, "mean_interband_ε2_from_800_to_2500_nm": 45}, "ground_state": {"method": "r²SCAN", "program": "dft", "energy_above_hull_meV_per_atom": 157, "magnetic_order": "none"}, "notes_on_the_results": {"notes": ["The free electrons' plasma energy is 6.82 eV (9.2 along b, 5.8 at 25° from c and 4.6 at 50° from a). The plasmon is given for light polarised in the direction in which the crystal conducts best. With the transitions between bands, the lowest plasmon lies at 13.51 eV, where that polarisation's ε₁ rises through zero and ε₂, with the free electrons' part, is 0.51.", "For light polarised in the direction in which the crystal conducts best, the ε₂ of the transitions between bands is already over 1 at 0.3 eV, the lowest energy that is looked at, so no onset is given. A clear window, in which it stays under 1 just above the plasmon, is looked for only where the plasmon lies under 5 eV.", "At 633 nm, by axis, ε is −34 + 22i along b, −5.7 + 31i at 13° from a and 13 + 42i at 38° from c. Depending on the polarisation, the reflectance runs from 62 to 84%, a contrast of 22 points.", "The absorption of a small sphere of it in water has no strong, clear peak between 0.5 and 5 eV, but rises to 57 μm² per μm³ by 5 eV. The sphere's plasmon needs ε₁ near −3.5 and a small ε₂.", "From 0.95 eV to 2.64 eV, ε₁ is negative for one polarisation and positive for another. But to count as hyperbolic it has to be larger in size than ε₂ in both, and no such range is 0.05 eV wide. Within that stretch it comes nearest at 1.68 eV, where ε is −42 + 32i along b and 18 + 25i at 41° from c."]}, "run_times": {"this_property": ["r²SCAN single point with independent-particle optics (6 atoms, 512 k-points, 256-point k-mesh for the optics, 76 bands, k·p interpolation between the k-points): 1.8 min on 4 vCPUs (Intel Xeon)."]}}